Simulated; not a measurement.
{"step": "CH2C(CH2)NH2* → CH2C(CH2)NH* + H*", "face": "NiAl(100)", "about": "Part of a network of reactions for the thermal atomic layer deposition of NiAl on itself. The slab was cut from the crystal at rev-vdW-DF2's lattice (a = 2.881 Å), and is 8.6 Å thick, with its lowest 57% of atoms held and Al outermost. In rev-vdW-DF2 its surface energy is 26% above that of the lowest face that was tried, (110), at chemical potentials midway between those of the film's equilibria with its two neighbouring solids. In rev-vdW-DF2's tests of this slab with Cl, CO and an adatom, a finer k-mesh than the energies' moved an energy of adsorption by up to 0.02 eV (1.4%), a wider cell (where the site was the same) by 0.007 eV (0.4%), and more held layers by 0.03 eV (1.9%), where the percentages are of those energies' mean size.", "method": "Plane-wave PAW DFT in our DFT code. rev-vdW-DF2 made the structures and vibrations, from starts that learned potentials proposed, and r²SCAN+rVV10, optB88-vdW and RPBE are single points on those structures. optB88-vdW is close kin to rev-vdW-DF2, so their agreement shows little, and RPBE has no dispersion, so it binds large fragments too weakly. A star marks what is adsorbed. Each fragment is alone in its cell on a clean face, where a film that grows is crowded and rough. Energies are electronic, with no zero-point energy unless they say so. The slab is Al48Ni36, with its lowest 48 atoms held, in a cell of 1.00 nm² by 25 Å, with a dipole correction. Its k-mesh is 2×2 shifted for structures and 3×3 shifted for energies, which are extrapolated from a Gaussian smearing of 0.2 eV. Each energy had a search for lower electronic states. rev-vdW-DF2's also tested for a magnet, and the other methods have spin only where it found one. Wavenumbers are with the slab held still, so by the reduced mass the stretch of a bond to one of its atoms is too low, by up to about half where that atom is much the lighter. Reactants and products are each at their lowest found, and apart, from runs that aren't among those timed here. Atoms count as bonded within 1.22 times the sum of their covalent radii plus 0.1 Å, and hollows of different stacking aren't told apart.", "search": "The learned potential PET-MAD began 18 scans and 40 guesses with the bonds half made, and refined the lowest, which it also tried at 24 other places. Another learned potential climbed from 32 copies of the lowest tops. DFT tried 2 of the lowest paths, and a lower one may exist. Moves between sites and conformers are taken to be faster than the step. One calculator jumped between all these structures, which is the likely cause of any warning on its trajectory's energy.", "known_errors": ["Against 15 barriers of small molecules on Ru, Rh, Ir and NiAl, derived from measurements (three are those of functionals that match molecular beams, one of them RPBE), the mean absolute error was 0.41 eV (46% of the mean size) in rev-vdW-DF2, 0.50 (55%) in r²SCAN+rVV10, 0.35 (39%) in optB88-vdW and 0.16 (18%) in RPBE. On average rev-vdW-DF2 put the 7 from the gas 0.56 eV (77%) too low, the 5 splittings on the surface 0.29 eV (31%) too low and the 3 recombinations 0.28 eV (22%) too high. In rev-vdW-DF2, 29 differences between them of over 0.2 eV (0.87 on average) were 58% off, and 86% had the right sign. So rev-vdW-DF2 missed our pass mark (0.2 eV and 25%, with differences under 50% off and 85% right in sign). RPBE met it. Trends between faces are barely tested. No measured case had a halogen, a precursor or a large ligand, or was on Mo or a silicide.", "A random 162 steps were searched again on PET-MAD alone, about three times as hard and from another seed. In rev-vdW-DF2 its top was over 0.1 eV lower (about 14% of a typical barrier) in 24, and that much higher in 11. Only 10 of the lower ones were converged saddles that lead to the products, and those were at most 0.5 eV lower.", "As a test of the program alone, VASP made r²SCAN+rVV10 single points on the same structures for 1099 steps of smaller fragments without spin. Its barriers differed from our DFT code's by a mean 0.004 eV (0.6% of their mean size), and by at most 0.03."], "outcome": "The top is a saddle that was converged on DFT's forces, with a negative curvature along its mode. DFT relaxations from its two sides gave the structures before and after it. Those could stop at 0.05 eV/Å, so either may be a shelf and no true minimum.", "top_above_the_reactants_eV": {"rev-vdW-DF2": 0.86, "r²SCAN+rVV10": 0.92, "optB88-vdW": 0.87, "RPBE": 1.08, "range": "0.22 eV, 24% of their mean size (0.06 eV without RPBE)"}, "reaction_energy_eV": {"rev-vdW-DF2": -1.07, "r²SCAN+rVV10": -1.19, "optB88-vdW": -1.13, "RPBE": -0.8, "range": "0.39 eV, 37% of their mean size (0.12 eV without RPBE)", "signs": "agree"}, "rates": {"about": "By transition-state theory, at kT/h over the highest in free energy of the top and the two sides, with no tunnelling, diffusion or count of equivalent paths. Where two fragments meet, a constant is per site, and is to be multiplied by both coverages. The adsorbate's atoms vibrate harmonically on a rigid slab, with imaginary modes and those under 50 cm⁻¹ raised to that, which understates the entropy of what is loosely bound.", "°C": [200, 300, 400], "forward": {"rev-vdW-DF2_zero_point_change_to_the_top_eV": -0.22, "rev-vdW-DF2_prefactor_over_the_top_at_300_°C_per_s": "2.1e+12", "log10_rate_constant_per_s": {"rev-vdW-DF2": [5.5, 6.8, 7.6], "r²SCAN+rVV10": [4.9, 6.2, 7.2], "optB88-vdW": [5.4, 6.7, 7.5], "RPBE": [3.2, 4.8, 6.0], "range": [2.3, 2.0, 1.6], "range_without_RPBE": [0.6, 0.6, 0.4]}}, "backward": {"rev-vdW-DF2_zero_point_change_to_the_top_eV": -0.05, "rev-vdW-DF2_prefactor_over_the_top_at_300_°C_per_s": "8.9e+12", "log10_rate_constant_per_s": {"rev-vdW-DF2": [-7.1, -3.6, -1.1], "r²SCAN+rVV10": [-9.0, -5.2, -2.4], "optB88-vdW": [-7.9, -4.2, -1.6], "RPBE": [-6.6, -3.1, -0.7], "range": [2.4, 2.1, 1.7], "range_without_RPBE": [1.9, 1.6, 1.3]}}}, "in_rev-vdW-DF2": {"apart": {"CH2C(CH2)NH2*": "C to 1 Al (×2)", "CH2C(CH2)NH*": "C to 1 Al (×2); N to 2 Al", "H*": "H to 1 Al"}, "along_the_path": {"before": {"eV_against_the_top_on_the_structures_mesh": -0.74, "parting_N8–H10_Å": 1.03, "bonded": "C to 1 Al (×2); N to 1 Al"}, "top": {"eV_against_the_top_on_the_structures_mesh": 0.0, "parting_N8–H10_Å": 1.43, "bonded": "C to 1 Al (×2); N to 1 Al; H to 1 Al"}, "after": {"eV_against_the_top_on_the_structures_mesh": -1.18, "parting_N8–H10_Å": 2.97, "bonded": "C to 1 Al (×3); N to 1 Al; H to 1 Al"}}, "at_the_top": {"bonds_to_the_slab_Å": {"C1–Al(s)": [2.12], "C5–Al(s)": [2.19], "N8–Al(s)": [2.02], "H10–Al(s)": [1.86]}, "own_bonds_Å": {"C1–C4": 1.45, "C4–C5": 1.41, "C4–N8": 1.43}, "bader_charge_e": -1.64, "bader_charges_e": {"C1": -0.52, "C4": 0.29, "C5": -0.44, "N8": -1.24}, "work_function_eV": {"clean": 4.22, "with_it": 3.73}, "largest_move_of_a_slab_atom_Å": 0.17, "wavenumbers_cm-1": "1434i 139 147 207 282 309 358 450 470 580 626 660 747 796 847 908 953 980 1018 1036 1142 1288 1316 1406 1455 2973 3009 3054 3096 3282", "structure_Å": "C1 0.00 0.00 2.12; H2 -0.75 0.61 2.64; H3 1.02 0.22 2.44; C4 -0.34 -1.41 2.14; C5 -1.69 -1.83 2.19; H6 -2.43 -1.13 2.58; H7 -1.88 -2.89 2.37; N8 0.65 -2.41 1.90; H9 0.63 -3.11 2.65; H10 1.84 -1.67 1.59; Al(s) -0.06 0.64 0.10; Al(s) -1.82 -1.71 0.00; Al(s) 0.67 -3.21 0.05; Al(s) 2.43 -0.87 0.02"}}, "run_times": ["a search for a fragment's poses with the learned potential PET-MAD (94 atoms): 376 s on 16 vCPUs (AMD EPYC).", "a search for a step's saddles with the learned potential PET-MAD (94 atoms): 629 s on 16 vCPUs (Intel Xeon).", "rev-vdW-DF2 search for a saddle and its ends in our DFT code, with the learned potential PET-MAD choosing the steps (94 atoms): 724 s on 16 vCPUs (Intel Xeon).", "rev-vdW-DF2 relaxation of a slab in our DFT code (84 atoms): 53 s on 16 vCPUs (Intel Xeon).", "rev-vdW-DF2 single point on a slab in our DFT code, with a search for lower electronic states, 3 runs (84 to 94 atoms): 25 to 657 s each on 16 vCPUs (AMD EPYC, Intel Xeon).", "r²SCAN+rVV10 single point on a slab in our DFT code, with a search for lower electronic states, 2 runs (84 to 94 atoms): 107 to 214 s each on 16 vCPUs (AMD EPYC, Intel Xeon).", "optB88-vdW single point on a slab in our DFT code, with a search for lower electronic states, 2 runs (84 to 94 atoms): 37 to 54 s each on 16 vCPUs (AMD EPYC, Intel Xeon).", "RPBE single point on a slab in our DFT code, with a search for lower electronic states, 2 runs (84 to 94 atoms): 58 to 86 s each on 16 vCPUs (Intel Xeon).", "searches for saddles and their ends with a learned potential, and not DFT (94 atoms): 28 s on one shared H100.", "rev-vdW-DF2 force constants of an adsorbate by finite differences in our DFT code, 2 runs (94 atoms): 315 to 811 s each on 16 vCPUs (AMD EPYC, Intel Xeon)."]}